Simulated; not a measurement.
{"formula": "Ba2NiWO6", "space_group": "Fm-3m", "property": "relaxed structure and ground state", "method": {"name": "PBE+D3", "program": "dft", "in_general": "The crystal is relaxed with density functional theory in a plane-wave PAW code, using PBE+D3, with spin. That is PBE, a GGA functional, with the D3(BJ) correction for dispersion forces. DFT starts from a learned potential's guess (PET-MAD or PET-OMat) where that lies near the starting structure, and from the starting structure too where the guess goes far. A few collinear magnetic orders are tried wherever a moment survives, and the relaxation keeps the starting symmetry unless such an order lowers it. All this is at 0 K, for perfectly ordered crystals, without zero-point energy, spin–orbit coupling or a Hubbard U."}, "structure": {"cell": {"a": 8.07}, "sites": [["Ba", "8c", 0.25, 0.25, 0.25], ["Ni", "4a", 0, 0, 0], ["W", "4b", 0.5, 0.5, 0.5], ["O", "24e", 0.2599, 0, 0]], "relaxed_in": "PBE+D3", "starting_structure": "a measured one from the Crystallography Open Database", "before_relaxation": {"space_group": "Fm-3m", "cell": {"a": 8.064}, "sites": [["Ba", "8c", 0.25, 0.25, 0.25], ["Ni", "4a", 0, 0, 0], ["W", "4b", 0.5, 0.5, 0.5], ["O", "24e", 0.253, 0, 0]]}}, "values": {"volume_Å3_per_atom": 13.14, "density_g_per_cm3": 7.75, "formation_energy_eV_per_atom": -2.372, "band_gap_eV": 1.63, "least_direct_gap_eV": 1.65, "magnetic_order": "antiferromagnetic", "net_spin_moment_μB_per_formula_unit": 0.0, "largest_atomic_spin_moment_μB": 1.56}, "measured": ["Measured at an unlisted temperature: a = 8.064 Å (Nomura and Kawakubo, Journal of the Physical Society of Japan 17, 1771, 1962; COD 1541639). The relaxed volume is 0.2% larger. In the measured cell, the relaxed fractional coordinates put every atom within 0.06 Å of its measured place."], "notes_on_the_results": {"notes": ["Relaxed Ba₂NiWO₆: space group Fm-3m, 10 atoms in the primitive cell, 13.14 Å³ per atom, 7.75 g/cm³", "Neighbours: Ba has 12 O at 2.85 Å [BaO₁₂ cuboctahedron]. Ni has 6 O at 2.10 Å [NiO₆ octahedron]. W has 6 O at 1.94 Å [WO₆ octahedron]. O has 1 W at 1.94 Å, 1 Ni at 2.10 Å (W–O–Ni 180°) and 4 Ba at 2.85 Å. The shortest Ba–Ni distance is 3.49 Å and Ba–W 3.49 Å.", "Formation energy: −2.372 eV per atom, from bcc Ba (space group Im-3m), ferromagnetic fcc Ni (space group Fm-3m), bcc W (space group Im-3m) and O₂ molecules.", "Magnetism: antiferromagnetic, with no net moment. Spins are opposed in half of the Ni–Ni pairs at 5.71 Å and in all at 8.07 Å. The spins form alternating (111) layers, 4.7 Å apart. The moments within atomic spheres, whose radii are about 0.4 of each atom's shortest bond and so grow with it, are Ni ±1.56, O ±0.05 μB.", "This is the lowest state found from four collinear starts. On the structure relaxed from parallel spins, rougher runs with fewer k-points give the states these energies in meV per Ni, by the share of Ni–Ni pairs that are opposed: this order (half at 5.71 Å), −47; 2/3 at 5.71 Å, −1.6; parallel, 0; no moments, +823. With the full k-points, and relaxed only where that promised a gain, this state lies 47 meV per Ni below parallel spins. Relaxing this order promised next to no gain, so its structure is the one to which the parallel start relaxed. In the list, the state at +823 is a metal.", "Band gap (PBE+D3): 1.63 eV, indirect. The least direct gap is 1.65 eV. That is in the zone of the magnetic cell, which is twice as large as the crystal's primitive cell and folds its bands."]}, "run_times": {"this_calculation": ["PBE+D3 single point, 7 runs: from 5 s (10 atoms, 4×4×4 k-mesh, light settings) to 69 s (20 atoms, 196 k-points, spin-polarised) on 4 vCPUs, summing to 2.0 min.", "PBE+D3 relaxation (10 atoms, 4×4×4 k-mesh, spin-polarised, 5 steps): 13 s on 4 vCPUs (Intel Xeon).", "PBE+D3 single point with band energies, 3 runs (20 atoms, 196 k-points, spin-polarised): from 8 s (bands at 11 k-points) to 12 s (bands at 49 k-points) on 16 vCPUs (AMD EPYC), summing to 31 s.", "s-dftd3, D3 dispersion energies at several volumes (10 atoms): 2 s on 4 vCPUs (AMD EPYC).", "Together these used 17 vCPU-minutes."]}}